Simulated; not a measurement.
{"formula": "Y3Pt3Al8", "space_group": "C2/m", "property": "Bader charges", "method": {"name": "r²SCAN, with Bader's analysis of the density", "program": "our DFT code", "known_error": "In our tests on over 100 crystals, our DFT code's and VASP's mean charges of an element differed by 0.01 e in the median, and by about 0.3 e at most, in perchlorates, where our DFT code's match a calculation with all the electrons."}, "notes": ["Sites are numbered by element in the order of the structure's list, and are given only where an element's atoms differ by 0.05 e or more.", "A Bader charge is not an oxidation state: in a salt it's usually smaller, and in an alloy it also counts how the atoms share the space.", "Our own script averages the atoms' charges, and gives any maximum of the density on a bond between two like atoms of a non-metal or metalloid to those atoms.", "Electrons between the atoms, as in an electride, count as an atom's unless the density has a maximum there.", "The values leave out spin–orbit coupling."], "structure": {"cell": {"a": 15.657, "b": 4.358, "c": 9.227, "beta": 125.8}, "sites": [["Y", "2a", 0, 0, 0], ["Y", "4i", 0.2866, 0, 0.293], ["Pt", "2c", 0, 0, 0.5], ["Pt", "4i", 0.353, 0, 0.9954], ["Al", "4i", 0.1348, 0, 0.4258], ["Al", "4i", 0.1524, 0, 0.8691], ["Al", "4i", 0.3479, 0, 0.7165], ["Al", "4i", 0.4948, 0, 0.3268]], "relaxed_in": "r²SCAN", "starting_structure": "a calculated one from the Alexandria database"}, "values": {"mean_charges_e": {"Y": 1.62, "Pt": -3.66, "Al": 0.76}, "charges_of_unlike_sites_e": {"Y1": 1.72, "Y2": 1.57, "Pt1": -3.82, "Pt2": -3.58, "Al1": -0.01, "Al2": 1.62, "Al3": 0.05, "Al4": 1.4}, "mean_basin_volumes_Å3": {"Y": 15.4, "Pt": 34.9, "Al": 13.0}}, "ground_state": {"method": "r²SCAN", "program": "our DFT code", "energy_above_hull_meV_per_atom": 64, "magnetic_order": "none"}, "run_times": {"this_property": ["Our DFT code, r²SCAN single point with Bader charges (14 atoms, 400 k-points): 18 s on 16 vCPUs (AMD EPYC)."]}}